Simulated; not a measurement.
{"formula": "TcAl4", "space_group": "Cm", "property": "optical response and colour of a metal", "method": {"name": "r²SCAN", "program": "dft", "known_error": "In our tests on 21 metals, its reflectance near 633 nm missed the measured one by 4 percentage points in the median, but by 19 to 28 in copper, TiN and AuAl₂, and in an earlier test by 38 in VN."}, "notes": ["The spectrum is that of independent particles, without local fields or spin–orbit coupling. The free electrons' damping isn't calculated, but taken as 0.1 eV. The transitions between bands are smeared by 0.1 eV, and their lifetimes, which would smooth peaks and dips, are left out.", "A reflectance is a flat surface's at normal incidence, and the colour is that of its mirror reflection in daylight. They and ε are means over polarisations. The film is free-standing and has that mean ε, and the sunlight is AM1.5G. The sphere is far smaller than the wavelength, and a value for a range is a mean over photon energy.", "The lowest plasmon is taken as the first energy at which ε₁ rises through zero with an ε₂ under 2, or under 5 if that zero is sharp. The strongest peak of energy loss can lie far higher. Over 8 eV ε₁ often grazes zero, so the plasmon can be many eV wide, and another zero could have counted. Its energy hasn't been tested against measurement."], "values": {"unscreened_plasma_energy_of_free_electrons_eV": 2.1, "least_unscreened_plasma_energy_over_polarisations_eV": 1.65, "polarisation_of_plasmon_and_onset": "in the direction in which the crystal conducts best", "lowest_plasmon_eV": 18.84, "interband_onset_eV": null, "reflectance_percent": {"450 nm": 52, "550 nm": 50, "633 nm": 48, "650 nm": 48}, "permittivity_at_633_nm": {"ε1": 18, "ε2": 19}, "interband_ε2": {"0.5 eV": 29, "0.75 eV": 22, "1 eV": 18, "1.25 eV": 17, "1.5 eV": 17, "2 eV": 19, "3 eV": 24, "5 eV": 16}, "colour_CIELAB": {"L*": 76, "a*": 0, "b*": -2, "C*": 2}, "sunlight_absorbed_by_an_opaque_piece_percent": 50, "daylight_through_a_10_nm_film_percent": 19, "width_of_hyperbolic_range_eV": 0.0, "absorption_of_a_small_sphere_in_water_um2_per_um3": {"400 to 700 nm": 7.4, "700 to 1350 nm": 3.2}, "mean_interband_ε2_from_800_to_2500_nm": 20}, "structure": {"cell": {"a": 5.161, "b": 17.501, "c": 5.11, "beta": 100.54}, "sites": [["Tc", "2a", 0, 0, 0], ["Tc", "4b", 0.1553, 0.3622, 0.6652], ["Al", "2a", 0.4941, 0, 0.8479], ["Al", "2a", 0.8387, 0, 0.485], ["Al", "4b", 0.165, 0.1191, 0.7751], ["Al", "4b", 0.2938, 0.2323, 0.4086], ["Al", "4b", 0.3173, 0.3739, 0.1878], ["Al", "4b", 0.3358, 0.0762, 0.3085], ["Al", "4b", 0.4662, 0.248, 0.9268]], "relaxed_in": "r²SCAN", "starting_structure": "a calculated one from the Materials Project"}, "ground_state": {"method": "r²SCAN", "program": "dft", "energy_above_hull_meV_per_atom": 0, "magnetic_order": "none"}, "notes_on_the_results": {"notes": ["The free electrons' plasma energy is 2.10 eV (2.6 along a, 1.9 perpendicular to the ab plane and 1.7 along b). The plasmon is given for light polarised in the direction in which the crystal conducts best. That polarisation's ε₁ first rises through zero at 0.60 eV, but with an ε₂ of 24 that is too damped to count as a plasmon. The lowest zero that is sharp, or has little loss, is the plasmon at 18.84 eV.", "Up to 8 eV, the mean ε₂ of the transitions between bands has a local peak of 24 at 2.8 eV. For light polarised in the direction in which the crystal conducts best, the ε₂ of the transitions between bands is already over 1 at 0.3 eV, the lowest energy that is looked at, so no onset is given. A clear window, in which it stays under 1 just above the plasmon, is looked for only where the plasmon lies under 5 eV.", "At 633 nm, depending on the polarisation, the reflectance runs from 47 to 49%, a contrast of 2 points.", "The absorption of a small sphere of it in water has no strong, clear peak between 0.5 and 5 eV, but rises to 32 μm² per μm³ by 5 eV. The sphere's plasmon needs ε₁ near −3.5 and a small ε₂.", "From 0.3 eV, the lowest energy that is looked at, to 0.64 eV, ε₁ is negative for one polarisation and positive for another, and that is the widest of several such stretches. But to count as hyperbolic it has to be larger in size than ε₂ in both, and no such range is 0.05 eV wide. Within that stretch it comes nearest at 0.40 eV, where ε is −30 + 45i nearly perpendicular to the bc plane and 21 + 30i along b."]}, "run_times": {"this_property": ["r²SCAN single point with independent-particle optics (15 atoms, 320 k-points, 84 empty bands): 14 min on 16 vCPUs (AMD EPYC)."]}}